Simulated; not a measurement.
{"formula": "PtSnS", "space_group": "P2_13", "property": "orbital make-up of the electronic states", "method": {"name": "r²SCAN, with Löwdin's projections of the states", "program": "our DFT code", "known_error": "In our tests on 61 crystals, our DFT code and VASP agreed within 0.05 eV on a centre and 1 point on a share nine times in ten, but another choice of orbitals often changes a share by 10 to 60% of itself, and typically moves a centre by 0.1 eV, or by 0.3 for an early metal's d and 0.7 for a metal's p."}, "notes": ["Our DFT code projects the states on free atoms' orbitals, made orthogonal by Löwdin's method, and our own script averages over energy, so counts and shares are approximate.", "A shell's centre is the mean energy of the middle 80% of its filled states, over all its element's atoms, and its marks are the means around their 10% and 90% points. Its count includes its share of the bonds, so a formally empty shell has one too.", "Energies are from the valence-band top, and states are counted down to −12 eV, or −17 for Sn 5s, Sn 5p and S 3p. A shell may have gaps between its marks, so its centre is a mean and needn't be a level. Weight in a distant band can pull a mark far out, and the centre too.", "The shares of the highest filled and the lowest empty state are means over any states that are degenerate with them. Those within 0.3 eV can differ, since a flatter band nearby can outweigh that state.", "The rest of the states lies in shells that aren't named, such as most elements' outer s, or in no orbital, as between the atoms. Most metals' empty p shells aren't projected on, so their neighbours' counts and shares take in part of that weight.", "These states are calculated without spin–orbit coupling, which would split Pt 5d and Sn 5p."], "structure": {"cell": {"a": 6.163}, "sites": [["Pt", "4a", 0.0102, 0.0102, 0.0102], ["Sn", "4a", 0.3808, 0.3808, 0.3808], ["S", "4a", 0.6187, 0.6187, 0.6187]], "relaxed_in": "r²SCAN", "starting_structure": "a calculated one from the Materials Project"}, "values": {"filled_shells": {"Pt 5d": {"electrons_per_atom": 8.8, "centre_eV": -3.35, "lower_mark_eV": -5.5, "upper_mark_eV": -1.7}, "Sn 5s": {"electrons_per_atom": 1.5, "centre_eV": -7.06, "lower_mark_eV": -9.3, "upper_mark_eV": -2.9}, "Sn 5p": {"electrons_per_atom": 2.3, "centre_eV": -3.36, "lower_mark_eV": null, "upper_mark_eV": -0.7}, "S 3p": {"electrons_per_atom": 4.6, "centre_eV": -3.77, "lower_mark_eV": -6.6, "upper_mark_eV": -0.8}}, "shares_within_0.3_eV_of_the_valence_band_top_percent": {"S 3p": 45, "Sn 5p": 27, "Pt 5d": 18, "Sn 5s": 2, "the rest": 8}, "shares_within_0.3_eV_of_the_conduction_band_bottom_percent": {"Pt 5d": 39, "S 3p": 21, "Sn 5s": 18, "Sn 5p": 12, "the rest": 10}, "shares_of_the_highest_filled_state_percent": {"S 3p": 49, "Sn 5p": 26, "Pt 5d": 17, "Sn 5s": 1, "the rest": 8}, "shares_of_the_lowest_empty_state_percent": {"Pt 5d": 43, "S 3p": 21, "Sn 5s": 19, "Sn 5p": 9, "the rest": 8}}, "ground_state": {"method": "r²SCAN", "program": "our DFT code", "energy_above_hull_meV_per_atom": 0, "magnetic_order": "none"}, "notes_on_the_results": {"notes": ["Part of Sn 5p lies far down, among the s bands, which pull its lower mark down to −9.2 eV, so that isn't given as a value.", "The remaining notes are on the crystal's structure and ground state.", "At its size, the gap in r²SCAN is typically 20 to 40% too narrow, by our tests, and can be under half the real one."]}, "run_times": {"this_property": ["Our DFT code, r²SCAN single point with density of states (12 atoms, 5×5×5 k-mesh, 9×9×9 k-mesh for the density of states): 9 s on 16 vCPUs (AMD EPYC)."]}}